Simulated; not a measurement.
{"formula": "CeYAsO2", "space_group": "I4mm", "property": "spin–orbit splittings at the band edges", "method": {"name": "r²SCAN with spin–orbit coupling", "program": "dft", "known_error": "In our tests on 11 semiconductors with no atom heavier than tellurium, r²SCAN's split-off energies were typically 5% under the measured ones (in Carrier and Wei, arXiv:cond-mat/0403409), while its gaps are usually too narrow, and its spin splittings have had only one test against measurement (Sakano et al., arXiv:1205.3005)."}, "notes": ["The bands, and so the gap, were made self-consistent with spin–orbit coupling, with no atom moved.", "Coordinates of k are in the reciprocal axes of the conventional cell."], "caution": "Some of these results are doubtful; see the notes after them.", "values": {"r²SCAN_gap_without_the_coupling_eV": 0.31, "r²SCAN_gap_with_the_coupling_eV": 0.16, "valence_top_at": "near k = (0.02, 0, 0)", "conduction_bottom_at": "near k = (0.29, 0.26, 0)", "valence_spin_splitting_meV": 39, "valence_spin_splitting_coefficient_α_eV_Å": 0.62, "conduction_spin_splitting_meV": 82}, "structure": {"cell": {"a": 3.824, "c": 12.193}, "sites": [["Ce", "2a", 0, 0, 0], ["Y", "2a", 0, 0, 0.3023], ["As", "2a", 0, 0, 0.6466], ["O", "4b", 0, 0.5, 0.3991]], "relaxed_in": "r²SCAN", "starting_structure": "a calculated one from the Alexandria database"}, "ground_state": {"method": "r²SCAN", "program": "dft", "energy_above_hull_meV_per_atom": 55, "magnetic_order": "none"}, "notes_on_the_results": {"notes": ["In so narrow a gap the coupling may have inverted the bands, which this calculation doesn't check.", "r²SCAN's gap with the coupling, 0.16 eV, is well under HSE06's with spin–orbit coupling, 0.38, which can make the spin splittings many times too large.", "Without the coupling, neither edge is a threefold level that lies clear of the other bands, so no split-off energy is given.", "Spins at the valence edge: the band's two branches lie 39 meV apart. The edge lies 0.033 Å⁻¹ from Γ, where time reversal makes them meet, and 12 meV higher than the band there. Near Γ they part by 2αk, with a linear coefficient α of 0.62 eV Å across [0 0 1] and next to nothing along it. The two branches carry next to no spin. What they have is about 4% of a full spin, and its share on one axis, 50%, doesn't count.", "Spins at the conduction edge: the band's two branches lie 82 meV apart. The edge is a valley away from the k-points at which time reversal makes them meet, so it has no linear coefficient. Of such points the band comes nearest to the edge at the zone-boundary point k = (0.5, 0, 0.5), 54 meV higher, near which its branches part by 2αk, with α of 0.26 eV Å along [0 1 0], 0.07 roughly along [3 0 −1], and next to nothing at right angles to both.", "The remaining notes are on the crystal's structure and ground state.", "In r²SCAN, a gap as narrow as this crystal's is often half the real one, or less."]}, "run_times": {"this_property": ["r²SCAN+SOC single point with band energies (5 atoms, 147 k-points, with a search for the band edges over many further k-points): 7 s on 16 vCPUs (AMD EPYC)."]}}